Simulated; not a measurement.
{"property": "core-level binding energies and their shifts (XPS)", "surface": "bare TiN(100)", "species": "SiMe2(NMe2)2 (bis(dimethylamino)dimethylsilane), adsorbed whole. 2 of its N are each bonded to 1 Ti of the surface.", "structure_from": "r²SCAN+rVV10 in our DFT code relaxed it, after a search with a learned potential. It's the lowest structure found in which the adsorbate stays whole, and its reactions, which may lead lower, weren't searched for. In that functional it lies at -1.43 eV from the clean slab and the free adsorbate.", "series": ["Core levels after adsorption of SiMe2(NMe2)2 on the bare (100) faces of cubic nitrides and carbides, changing the compound", "Core levels after adsorption of SiMe2(NMe2)2 on the metals, nitrides and oxides that meet in selective deposition, changing the surface"], "slab": "The slab was cut from the bulk crystal, with 4 atomic layers. The lowest 2 are held at the bulk's places. Here its cell has 52 Ti, 54 N, Si, 6 C and 18 H in all, on 1.16 nm², which makes 0.86 of the added species per nm².", "definition": "A binding energy is the energy that takes one electron out of that atom's core shell, with the other electrons relaxed and the nuclei held, as in the main line of an X-ray photoelectron spectrum (XPS). It counts from the Fermi level. For a shift from a gas, the clean face's work function is added. A shift is this line less the other, so that a positive one is a higher binding energy. Its initial-state part is the change in the depth of the shell's Kohn–Sham level without a hole, and its final-state part is the rest, which is negative where the hole is better screened. Satellites, multiplets and vibrations are left out.", "method": "Plane-wave PAW DFT in VASP 6.6.1, in r²SCAN, RPBE and PBEsol, all on that one structure, with a cutoff of 450 eV, real-space projectors, Gaussian smearing of 0.15 eV, a Γ-centred 3×3 mesh, and the Coulomb kernel cut off across the vacuum. The PAW files are Ti_sv, N_GW, Si_GW, C and H. Each energy is the difference of two self-consistent total energies, with and without the hole (ΔSCF). The hole is spherical and has no spin, and the rest of the core is frozen. The runs have no spin. The electron goes to the Fermi level. Our own classical correction, for a charge and its mirror image with the calculated dipole, takes out the repulsion of the hole's periodic images. Charges are Bader's, from critic2, and count the hole's own. They're only a rough guide to a shift, since a hole makes its atom's basin swell, and the border between two atoms of one element moves easily. So a species' gain of Bader electrons overstates what the hole draws from the slab, most of all where its atom is bonded to the surface. A bond here is a distance within about 0.4 Å of the sum of two covalent radii.", "scale": "The calculation gives only differences, so each functional is made to match one measured line of each element, which no shift depends on: Si 2p3/2 at 107.1 eV in SiH4 gas (our estimate from the 107.3 eV that Ozaki et al., 2016 give for Si 2p, which we take for the doublet's centre); N 1s at 405.52 eV in NH3 gas (as given by Jana and Herbert, 2023); C 1s at 290.84 eV in CH4 gas (as given by Wang and Chong, 2025); Ti 2p3/2 at 453.8 eV from the Fermi level in titanium (as given by the X-Ray Data Booklet).", "known_errors": "Our lab check was on faces of metals, clean and with atoms or small molecules. r²SCAN missed 19 measured shifts of the substrate's own top atoms by 0.07 eV on average, or 20% of their mean size (RPBE by 0.06 eV and PBEsol by 0.06 eV), and by 0.1 at most, and had the right sign in 15 of the 15 of 0.2 eV or more. It missed 34 binding energies by 0.20 eV on average, or 0.05% (RPBE by 0.26 eV and PBEsol by 0.27 eV), and by 0.7 at most. In a change of those from one species or surface to another it missed by 0.29 eV, or 23% of the changes' mean size. That met our own marks. It had no case like this one, with such a species on this sort of substrate, so these values' errors may be larger. The scale of Ti is set in a metallic crystal, and carries over to other materials less well. On such scales r²SCAN's binding energies of gases were off from measurements by -0.1 to +0.1 eV for Sn, -1.2 to -0.3 eV for Ti, -1.1 to -0.3 eV for Cr, +0.3 to +0.4 eV for Fe and +0.2 to +0.9 eV for Co (at most 0.3%), and no other element was tested. A distance between such a line and another element's has that error too, and shifts between like compounds should be surer. On the molecules by which we chose the PAW files, r²SCAN's shifts differed on average from those of all-electron PySCF, whose whole core relaxes, by 0.18 eV for Si (7%; 6 molecules; 0.11 eV in the final-state part alone), 0.04 eV for N (1%; 8 molecules; 0.02 eV in the final-state part alone), 0.05 eV for C (1%; 10 molecules; 0.03 eV in the final-state part alone) and 0.09 eV for Ti (3%; 3 molecules; 0.10 eV in the final-state part alone). In tests on Al, Cu or Ru, a line moved by 0.02 eV on average and 0.07 at most with the holes twice as far apart, at the same coverage (6 holes, in PBEsol); by 0.01 eV on average and 0.02 at most with a finer k-mesh (6 holes, in PBEsol); by 0.04 eV on average and 0.14 at most with a cutoff of 600 eV and exact projectors (6 holes, in r²SCAN). At the top of a tall species the holes' distance moved one by 0.11 eV. No thicker slab of a metal was tested. No shift of a surface species from a free molecule was checked against measurements, and such a one also has the error of the face's vacuum level. The lines are for this coverage, and include the field of the species in the other cells. In three PBEsol tests outside metals, a quarter of the coverage moved a line by 0.14 to 0.37 eV, or 14 to 27% of the species' change to the vacuum level. A line also depends on its structure: bonds 0.02 Å shorter moved one molecule's Hf 4f by 0.22 eV.", "substrate": {"about": "Its own lines are of a hole in a supercell of 128 atoms of the bulk crystal, at the slab's calculated lattice. The scales' crystals have lattices of their own, so even a pure metal's line can differ a little from the one that sets its scale.", "binding_energy_eV": {"Ti 2p3/2": {"r²SCAN": 454.73, "RPBE": 454.75, "PBEsol": 454.76}, "N 1s": {"r²SCAN": 397.22, "RPBE": 397.22, "PBEsol": 397.43}}, "clean_face's_work_function_eV": {"r²SCAN": 2.71, "RPBE": 2.63, "PBEsol": 2.91}, "work_function_with_the_species_in_r²SCAN_eV": 1.79}, "lines": [{"line": "Si 2p3/2", "atom": "Si1", "which_is": "Si in SiMe2(NMe2)2, bonded to 2 N and 2 C", "atoms_like_it_with_itself": 1, "bond_lengths_ang": {"N": [1.79, 1.79], "C": [1.86, 1.88]}, "height_over_the_clean_face's_outermost_heavy_atom_ang": 3.2, "doubt": "With a hole in every cell the work function is under 2 eV, so the species probably draws too many electrons. In one such test, putting the holes twice as far apart cut those by 30%, and the line by 0.11 eV.", "binding_energy_eV": {"r²SCAN": 103.17, "RPBE": 102.96, "PBEsol": 102.9}, "shifts": [{"from": "free SiMe2(NMe2)2's Si bonded to 2 N and 2 C", "eV": {"r²SCAN": -0.06, "RPBE": -0.27, "PBEsol": -0.1}, "initial-state_part_in_r²SCAN_eV": 1.62, "final-state_part_in_r²SCAN_eV": -1.68}], "in_r²SCAN": {"bader_charge_without_and_with_the_hole_e": [2.9, 2.26], "species'_gain_of_bader_electrons_with_the_hole": 0.57, "correction_for_the_hole's_images_already_included_eV": -0.02}}, {"line": "N 1s", "atom": "N2", "which_is": "N in SiMe2(NMe2)2, bonded to 2 C and Si, and to Ti of the surface", "atoms_like_it_with_itself": 2, "bond_lengths_ang": {"C": [1.48, 1.48], "Si": [1.79], "surface Ti": [2.51]}, "height_over_the_clean_face's_outermost_heavy_atom_ang": 2.4, "doubt": "With a hole in every cell the work function is under 2 eV, so the species probably draws too many electrons. In one such test, putting the holes twice as far apart cut those by 30%, and the line by 0.11 eV.", "binding_energy_eV": {"r²SCAN": 400.86, "RPBE": 400.71, "PBEsol": 400.78}, "shifts": [{"from": "the substrate's own line", "eV": {"r²SCAN": 3.64, "RPBE": 3.49, "PBEsol": 3.35}, "initial-state_part_in_r²SCAN_eV": 1.94, "final-state_part_in_r²SCAN_eV": 1.7}, {"from": "free SiMe2(NMe2)2's N bonded to 2 C and Si", "eV": {"r²SCAN": -0.09, "RPBE": -0.27, "PBEsol": -0.13}, "initial-state_part_in_r²SCAN_eV": 1.85, "final-state_part_in_r²SCAN_eV": -1.94}], "in_r²SCAN": {"bader_charge_without_and_with_the_hole_e": [-1.47, -1.31], "species'_gain_of_bader_electrons_with_the_hole": 0.49, "correction_for_the_hole's_images_already_included_eV": -0.01}}, {"line": "C 1s", "atom": "C3", "which_is": "C in SiMe2(NMe2)2, bonded to 3 H and N", "atoms_like_it_with_itself": 4, "bond_lengths_ang": {"H": [1.09, 1.09, 1.1], "N": [1.48]}, "height_over_the_clean_face's_outermost_heavy_atom_ang": 2.8, "doubt": "With a hole in every cell the work function is under 2 eV, so the species probably draws too many electrons. In one such test, putting the holes twice as far apart cut those by 30%, and the line by 0.11 eV.", "binding_energy_eV": {"r²SCAN": 287.17, "RPBE": 287.01, "PBEsol": 286.95}, "shifts": [{"from": "free SiMe2(NMe2)2's C bonded to 3 H and N", "eV": {"r²SCAN": -1.16, "RPBE": -1.32, "PBEsol": -1.16}, "initial-state_part_in_r²SCAN_eV": 1.04, "final-state_part_in_r²SCAN_eV": -2.2}], "in_r²SCAN": {"bader_charge_without_and_with_the_hole_e": [0.28, -0.86], "species'_gain_of_bader_electrons_with_the_hole": 0.61, "range_of_the_like_atoms'_initial-state_shifts_from_this_one_eV": [0.0, 0.09], "correction_for_the_hole's_images_already_included_eV": 0.0}}, {"line": "C 1s", "atom": "C4", "which_is": "C in SiMe2(NMe2)2, bonded to 3 H and Si", "atoms_like_it_with_itself": 2, "bond_lengths_ang": {"H": [1.09, 1.09, 1.09], "Si": [1.86]}, "height_over_the_clean_face's_outermost_heavy_atom_ang": 3.2, "doubt": "With a hole in every cell the work function is under 2 eV, so the species probably draws too many electrons. In one such test, putting the holes twice as far apart cut those by 30%, and the line by 0.11 eV.", "binding_energy_eV": {"r²SCAN": 285.92, "RPBE": 285.8, "PBEsol": 285.77}, "shifts": [{"from": "free SiMe2(NMe2)2's C bonded to 3 H and Si", "eV": {"r²SCAN": -0.95, "RPBE": -1.13, "PBEsol": -0.96}, "initial-state_part_in_r²SCAN_eV": 1.11, "final-state_part_in_r²SCAN_eV": -2.06}], "in_r²SCAN": {"bader_charge_without_and_with_the_hole_e": [-0.75, -1.52], "species'_gain_of_bader_electrons_with_the_hole": 0.68, "correction_for_the_hole's_images_already_included_eV": 0.0}}, {"line": "Ti 2p3/2", "atom": "Ti5", "which_is": "surface Ti bonded to 5 N, and to N of the species", "atoms_like_it_with_itself": 2, "bond_lengths_ang": {"N": [2.07, 2.12, 2.12, 2.12, 2.13], "species N": [2.51]}, "height_over_the_clean_face's_outermost_heavy_atom_ang": -0.1, "doubt": "With a hole in every cell the work function is under 2 eV, so the species probably draws too many electrons. In one such test, putting the holes twice as far apart cut those by 30%, and the line by 0.11 eV.", "binding_energy_eV": {"r²SCAN": 454.88, "RPBE": 454.88, "PBEsol": 454.88}, "shifts": [{"from": "the substrate's own line", "eV": {"r²SCAN": 0.15, "RPBE": 0.12, "PBEsol": 0.13}, "initial-state_part_in_r²SCAN_eV": 0.26, "final-state_part_in_r²SCAN_eV": -0.11}], "in_r²SCAN": {"bader_charge_without_and_with_the_hole_e": [1.85, 1.47], "correction_for_the_hole's_images_already_included_eV": 0.0}}], "agreement_of_the_functionals": {"shifts_whose_sign_they_agree_on": 4, "shifts_whose_sign_they_disagree_on": 0, "other_shifts_within_0.1_eV_of_zero_in_one_or_more": 2, "their_mean_span": "0.17 eV, or 17% of the shifts' mean size"}, "clean_face's_top_atoms'_binding_energies_in_r²SCAN_eV": ["N bonded to 5 Ti, 0.0 Å deep: 396.83", "Ti bonded to 5 N, 0.2 Å deep: 454.80", "N bonded to 6 Ti, 2.2 Å deep: 397.44", "Ti bonded to 6 N, 2.2 Å deep: 454.55"], "structure": {"about": "In Å, with z along the outward normal. The atoms with lines are numbered, and the rest of the species and the slab's nearest atoms follow.", "cell_ang": [[10.77, 0.0, 0.0], [0.0, 10.77, 0.0], [0.0, 0.0, 22.0]], "atoms": ["Si1 0.00 0.00 0.00", "N2 1.60 -0.31 -0.74", "C3 -0.28 2.68 -0.38", "C4 -1.05 -1.54 0.02", "Ti5 -0.95 1.23 -3.25", "H -0.53 -2.32 0.57", "H -1.98 -1.34 0.55", "H -1.30 -1.93 -0.97", "C 0.29 0.43 1.81", "H -0.67 0.58 2.31", "H 0.89 1.31 1.98", "H 0.78 -0.41 2.32", "C -2.27 1.39 -0.26", "N -0.87 1.37 -0.75", "H -2.77 2.27 -0.68", "H -2.81 0.51 -0.60", "H -2.32 1.47 0.83", "H -0.88 3.47 -0.84", "H 0.74 2.77 -0.77", "H -0.26 2.84 0.70", "C 2.12 -1.61 -0.26", "C 2.61 0.71 -0.36", "H 2.20 -1.64 0.84", "H 3.12 -1.76 -0.67", "H 1.50 -2.43 -0.61", "H 2.31 1.69 -0.73", "H 3.56 0.44 -0.82", "H 2.75 0.76 0.73", "N -0.96 1.23 -5.32", "N -1.38 3.31 -3.21", "N -0.55 -0.85 -3.19", "N 1.12 1.66 -3.20", "N -3.04 0.81 -3.20", "N -7.16 -0.01 -3.21", "Ti 1.52 -0.42 -3.25", "N 1.94 -2.51 -3.21", "Ti 0.70 3.73 -3.35", "N -2.21 7.44 -3.19", "Ti 3.19 2.06 -3.35", "Ti -2.62 -1.26 -3.36", "Ti -3.45 2.89 -3.35", "Ti -0.13 -2.92 -3.36", "Ti -6.75 -2.09 -3.35", "Ti -0.53 -0.82 -5.33", "Ti 1.10 1.63 -5.33", "Ti -1.37 3.29 -5.35", "Ti -3.01 0.82 -5.35", "Ti -1.79 5.38 -3.35", "Ti -5.10 0.40 -3.36", "N 2.77 4.13 -3.18", "N 0.28 5.79 -3.18", "N -5.51 2.47 -3.18"]}, "run_times": ["the ground state of a slab in VASP, in PBEsol and then RPBE and then r²SCAN (131 atoms): 2,996 s on 16 vCPUs (AMD EPYC).", "a core hole of a slab in VASP, in PBEsol and then RPBE and then r²SCAN, 5 runs (131 atoms): 2,795 to 4,877 s each on 16 vCPUs (AMD EPYC, Intel Xeon)."]}